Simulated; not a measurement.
{"formula": "ZnGa2Te2Se2", "space_group": "C2", "property": "electronic permittivity and Born charges", "method": {"name": "HSE06 perturbation theory, with the ions held, on the structure from r²SCAN+rVV10", "program": "dft", "known_error": "In our tests of HSE06 on 19 crystals without moments, the electronic permittivity was typically 2% from the measured one, and at worst 35% too low."}, "notes": ["The indices and the reflectance, at normal incidence, hold well below the gap and above the vibrations, and the polarisability is by Clausius and Mossotti's relation. A single permittivity is a mean over directions, and the single index and the reflectance follow from the mean electronic permittivity. The principal indices are listed lowest first, and the birefringence is their spread.", "Tensors have x along a and y in the plane of a and b, and a Born tensor is that of the atom at its site's listed position, with a row for each direction of the field. An element's sites are numbered in the structure's order.", "The structure's stability wasn't tested in HSE06.", "The values leave out spin–orbit coupling.", "The remaining notes are on the crystal's structure and ground state.", "The gap in r²SCAN+rVV10 is typically 20 to 30% too narrow, by our tests.", "With spin–orbit coupling a gap in r²SCAN+rVV10 is usually too narrow, so it needn't be nearer the real one than the gap without."], "caution": "Some of these results are doubtful; see the notes after them.", "values": {"electronic_permittivity": 7.57, "refractive_index": 2.75, "principal_refractive_indices": [2.732, 2.732, 2.787], "birefringence": 0.055, "reflectance_below_the_gap": 0.218, "electronic_polarisability_Å3_per_formula_unit": 31.0, "electronic_permittivity_tensor": [[7.76, 0, -0.04], [0, 7.47, 0], [-0.04, 0, 7.47]], "born_charges_e": [{"site": "Zn", "mean": 2.1, "tensor": [[2.23, 0, -0.28], [0, 1.86, 0], [0.44, 0, 2.21]]}, {"site": "Ga1", "mean": 2.62, "tensor": [[2.62, 0, 0.48], [0, 2.56, 0], [-0.65, 0, 2.69]]}, {"site": "Ga2", "mean": 2.59, "tensor": [[2.41, 0, -0.21], [0, 2.93, 0], [0.24, 0, 2.42]]}, {"site": "Te", "mean": -1.58, "tensor": [[-1.14, -0.77, -0.12], [-0.41, -1.58, 0.02], [-0.15, 0, -2.02]]}, {"site": "Se", "mean": -2.08, "tensor": [[-2.49, 0.08, 0.12], [0.05, -2.09, -0.66], [0.14, -0.46, -1.64]]}]}, "structure": {"cell": {"a": 8.067, "b": 11.244, "c": 5.777, "beta": 133.87}, "sites": [["Zn", "2a", 0, 0, 0], ["Ga", "2a", 0, 0.5021, 0], ["Ga", "2b", 0, 0.266, 0.5], ["Te", "4c", 0.2274, 0.6418, 0.4989], ["Se", "4c", 0.2484, 0.375, 0.0052]], "relaxed_in": "r²SCAN+rVV10", "starting_structure": "a calculated one, made by putting other elements into a structure from the Materials Project or the Crystallography Open Database and relaxing it with the learned potential PET-OMat"}, "ground_state": {"method": "r²SCAN+rVV10", "program": "dft", "energy_above_hull_meV_per_atom": 20, "magnetic_order": "none"}, "notes_on_the_results": {"notes": ["Those differ slightly, which adds to the error of any difference between the runs, and can by itself fail a check.", "The field's first k-mesh was too coarse, so HSE06's response is from a finer one.", "Where the gap without exact exchange is narrow or closed, as it is here, HSE06's electronic permittivity can be far off."]}, "run_times": {"this_property": ["HSE06 single point (7 atoms, 48 k-points): 47 s on 16 vCPUs (Intel Xeon).", "HSE06 DFPT permittivity and Born charges with their ground state (7 atoms, 48 k-points): 15 min on 16 vCPUs (Intel Xeon).", "r²SCAN DFPT permittivity and Born charges with their ground state (7 atoms, 48 k-points): 1.8 min on 16 vCPUs (Intel Xeon).", "r²SCAN DFPT permittivity and Born charges with their ground state (7 atoms, 128 k-points, 432-point k-mesh for the density and further k-points of its own for the field's response): 2.5 min on 16 vCPUs (Intel Xeon).", "HSE06 DFPT permittivity and Born charges with their ground state (7 atoms, 200 k-points, further k-points of its own for the field's response): 8.2 min on 32 vCPUs (Intel Xeon).", "Together these used 9.8 vCPU-hours."]}}